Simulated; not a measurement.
{"formula": "CdCO3", "space_group": "R-3c", "property": "a first look at the mean thermal expansion and, from orthorhombic up, each axis's", "method": {"name": "quasi-harmonic phonons in a learned potential, starting from the crystal as relaxed in r²SCAN", "program": "the learned potential PET-MAD", "settings": {"potential": "PET-MAD"}, "run_in": "PET-MAD", "by_quantity": ["bulk modulus: PET-MAD, Reuss's bound at 300 K, on a structure that the potential relaxed and DFT didn't", "Grüneisen parameter: PET-MAD, quasi-harmonic to first order, on a structure that the potential relaxed and DFT didn't, at 300 K", "heat capacity: PET-MAD, quasi-harmonic to first order, at constant pressure, on a structure that the potential relaxed and DFT didn't, at 300 K", "linear thermal expansion: PET-MAD, quasi-harmonic to first order, on a structure that the potential relaxed and DFT didn't, at 300 K; a mean over directions"], "in_general": "The potential, not DFT, relaxes the crystal, whose phonons are calculated with it pulled and pushed. Grüneisen's relation gives the expansion, at the volume of 0 K. A potential's phonons can change erratically with strain. Which axis expands most is often wrong. The potential gives the forces and stresses. Our own scripts relax the crystal and take its compliance and force constants by finite differences, phonopy interpolates those, and the scripts sum over the modes.", "caveats": ["The phonons are on a dense mesh, with the crystal pulled and pushed a little. The axes are those of its cell in R-3c, with a = 4.94 and c = 16.33 Å. The values along them are very unsure: the length of our pulls alone can part two equivalent directions by 10 × 10⁻⁶/K, as it did when hcp Zr was treated as orthorhombic. It leaves out electrons, spins, defects, melting and other changes of phase, and any anharmonicity beyond the modes' shift with strain.", "This first-order formula was chosen here over the full quasi-harmonic one because it matched measured expansions better, and this crystal may have been among those compared."]}, "values": {"mean_linear_thermal_expansion_at_300_K_by_a_learned_potential_in_10⁻⁶/K": 7.4, "mean_linear_thermal_expansion_from_300_to_1000_K_by_a_learned_potential_in_10⁻⁶/K": null, "mean_Grüneisen_parameter_at_300_K_by_a_learned_potential": 0.9, "thermal_pressure_coefficient_at_300_K_by_a_learned_potential_in_MPa/K": 2.09, "Reuss_bulk_modulus_at_300_K_by_a_learned_potential_in_GPa": "93.0 (and 97.6 at 0 K without vibrations)", "heat_capacity_at_constant_pressure_at_300_K_by_a_learned_potential_in_J/(K·mol_of_atoms)": 16.3, "thermal_expansion_along_a_at_300_K_by_a_learned_potential_in_10⁻⁶/K": 0.1, "thermal_expansion_along_b_at_300_K_by_a_learned_potential_in_10⁻⁶/K": 0.1, "thermal_expansion_along_c_at_300_K_by_a_learned_potential_in_10⁻⁶/K": 22.0}, "structure": {"cell": {"a": 4.944, "c": 16.293}, "sites": [["Cd", "6b", 0, 0, 0], ["C", "6a", 0, 0, 0.25], ["O", "18e", 0.2601, 0, 0.25]], "relaxed_in": "r²SCAN", "starting_structure": "a measured one from the Crystallography Open Database"}, "notes_on_the_results": {"notes": ["Thermal expansion, quasi-harmonic to first order, in the learned potential PET-MAD, which learned r²SCAN. The potential itself relaxed the crystal, to 11.48 Å³ per atom, and every value here is for that structure, which DFT didn't relax. The phonons are on a dense mesh, with the crystal pulled and pushed a little. The axes are those of its cell in R-3c, with a = 4.94 and c = 16.33 Å. The values along them are very unsure: the length of our pulls alone can part two equivalent directions by 10 × 10⁻⁶/K, as it did when hcp Zr was treated as orthorhombic. It leaves out electrons, spins, defects, melting and other changes of phase, and any anharmonicity beyond the modes' shift with strain.", "At 300 K the mean linear coefficient is 7.4 × 10⁻⁶/K: 0.1 across c and 22.0 along c. The mean coefficient is 3.0 at 100 K, 6.1 at 200 K, 8.1 at 400 K, 8.5 at 500 K and 9.0 at 700 K. By 1000 K its length along an axis has changed by over 1.7%, beyond which this first-order theory isn't trusted. At face value, and if the crystal stays solid, it gives an average of 8.7 from 300 to 1000 K, which isn't counted as a result. The modes and the stiffness are kept as at 0 K, so a real crystal's coefficient usually rises further when hot.", "At 300 K the coefficient is the mean Grüneisen parameter, 0.90, times the heat capacity, 2.32 J/(K cm³), over three times the bulk modulus, 94.1 GPa by Reuss's bound, all at the volume that zero-point motion gives at 0 K. The first two multiply to the thermal pressure coefficient, by which the pressure rises at fixed volume: 2.09 MPa/K.", "The lowest third of the modes, at 117 cm⁻¹ on average and with 53% of their kinetic energy on Cd, have a Grüneisen parameter of 0.31, and add 1.3 × 10⁻⁶/K to the mean coefficient. For the middle third (356 cm⁻¹, 84% on O) those are 1.79 and 5.9, and for the highest (1092 cm⁻¹, 54% on O) 0.27 and 0.2.", "If the cell were held, the thermal pressure would grow by 1.68 across c and 2.26 along c, in MPa/K. The compliances that turn that into strain, at the volume of 0 K, are S₁₁ + S₁₂ = 6.11, S₁₃ = −4.51 and S₃₃ = 16.4 per TPa.", "Zero-point motion changes the static crystal's volume by +0.85%, and warming to 300 K by a further +0.38%. That takes the bulk modulus from the static crystal's 97.6 GPa to 93.0. The heat capacity at 300 K is 16.2 J/(K·mol of atoms) at constant volume, and 16.3 at constant pressure."]}, "run_times": {"this_calculation": ["The learned potential PET-MAD, relaxation (10 atoms): 7 s on 4 vCPUs (AMD EPYC).", "The learned potential PET-MAD, relaxation, and quasi-harmonic phonons in supercells (10-atom unit cell): 52 s on 4 vCPUs (AMD EPYC).", "Together these used 3.9 vCPU-minutes."]}}